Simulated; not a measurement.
{"formula": "AgHfCl6", "space_group": "C2/m", "property": "electric field gradients and quadrupole couplings", "method": {"name": "r²SCAN+rVV10", "program": "dft", "known_error": "In our tests on 74 crystals, none a known magnet or with a U, 83 quadrupole couplings lay typically 10% from the measured ones, but small ones can be far off, and in four salts with nearly degenerate d orbitals Fe's Mössbauer splittings were mostly 1.6 to 3 times too large."}, "notes": ["The gradients are for atoms at rest. Vzz is the tensor's principal value of largest size. A coupling is the size of eQVzz/h, for the isotope's tabulated quadrupole moment Q (Stone, IAEA, INDC(NDS)-0833, 2021). A site's number counts its element's sites in the structure's order.", "Spin–orbit coupling is left out, which can move the gradients at and beside Hf. In our tests it moved some heavy elements' by next to nothing, and Bi's in Bi₂Se₃ by over half.", "The gradients are those of the magnetic state, whose order, uneven filling of the orbitals or slight distortion can give a site a gradient or an asymmetry that the structure's symmetry forbids. Where it makes a site's atoms differ, the largest is given. An NQR line leaves out the hyperfine field of that order, which would split it.", "The remaining notes are on the crystal's structure and ground state.", "Without a U, the gap in r²SCAN+rVV10 of a compound with moments on an open d shell can be several times too narrow.", "r²SCAN+rVV10 can choose the wrong magnetic order, or give one to a crystal that really has none."], "caution": "Some of these results are doubtful; see the notes after them.", "values": {"sites": {"Ag": {"Vzz_1e21_V_per_m2": -3.77, "asymmetry": 0.17}, "Hf": {"Vzz_1e21_V_per_m2": -23.9, "asymmetry": 0.13, "isotope": "177Hf", "quadrupole_coupling_size_MHz": 1948, "highest_NQR_line_MHz": 417}, "Cl1": {"Vzz_1e21_V_per_m2": 4.28, "asymmetry": 0.72, "Vzz_axis": "along a (towards a neighbouring Hf)", "isotope": "35Cl", "quadrupole_coupling_size_MHz": 8.45, "highest_NQR_line_MHz": 4.58}, "Cl2": {"Vzz_1e21_V_per_m2": -12.8, "asymmetry": 0.91, "Vzz_axis": "at 88° to its shortest bond (to Ag)", "isotope": "35Cl", "quadrupole_coupling_size_MHz": 25.3, "highest_NQR_line_MHz": 14.3}}}, "structure": {"cell": {"a": 9.974, "b": 7.142, "c": 6.595, "beta": 111.34}, "sites": [["Ag", "2a", 0, 0, 0], ["Hf", "2c", 0, 0, 0.5], ["Cl", "4i", 0.2335, 0, 0.4748], ["Cl", "8j", 0.0766, 0.2402, 0.7937]], "relaxed_in": "r²SCAN+rVV10", "starting_structure": "a calculated one from the Alexandria database"}, "ground_state": {"method": "r²SCAN+rVV10", "program": "dft", "energy_above_hull_meV_per_atom": 59, "magnetic_order": "antiferromagnetic"}, "notes_on_the_results": {"notes": ["By Löwdin's projections, Cl1's p orbital along the axis of Vzz holds 1.76 electrons, and the two across it 1.83 each on average; Cl2's p orbital along the axis of Vzz holds 1.91 electrons, and the two across it 1.72 each on average. These counts move charge from anions to cations, so they compare only between sites with like neighbours, and to about 0.03 electron. In our tests an imbalance of under 0.2 electron followed the gradient poorly.", "Where the asymmetry is near 1, Vzz's sign and axis say little.", "The remaining notes are on the crystal's structure and ground state.", "The crystal's relaxation moved far from the starting structure."]}, "run_times": {"this_property": ["r²SCAN+rVV10 single point with electric field gradients (16 atoms, 90 k-points, spin-polarised): 22 s on 16 vCPUs (AMD EPYC).", "r²SCAN+rVV10 single point (16 atoms, 90 k-points, spin-polarised): 28 s on 16 vCPUs (AMD EPYC).", "Together these used 13 vCPU-minutes."]}}